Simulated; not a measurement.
{"formula": "W2MoTe4S2", "space_group": "P3m1", "property": "plasma frequency and Fermi velocity", "method": {"name": "r²SCAN+rVV10", "program": "The DFT code and BoltzTraP2 26.3.1", "known_error": "In our tests on 28 metals, its plasma frequencies missed the measured ones by 13% in the median and were mostly too high, most of all in the magnets Fe and FeSn, at 1.7 and 2.6 times the measured."}, "notes": ["BoltzTraP2 interpolated the bands from 13250 irreducible k-points. The sums over the Fermi surface are at 300 K, without spin–orbit coupling. The plasma frequency is Drude's, unscreened. All electrons are taken to have one mean free path λ, which isn't calculated. Correlations that make electrons heavier are left out."], "caution": "Some of these results are doubtful; see the notes after them.", "structure": {"cell": {"a": 3.398, "c": 21.183}, "sites": [["W", "1a", 0, 0, 0], ["W", "1b", "1/3", "2/3", 0.3138], ["Mo", "1a", 0, 0, 0.6559], ["Te", "1a", 0, 0, 0.2261], ["Te", "1a", 0, 0, 0.4015], ["Te", "1b", "1/3", "2/3", 0.5685], ["Te", "1b", "1/3", "2/3", 0.7433], ["S", "1b", "1/3", "2/3", 0.0705], ["S", "1b", "1/3", "2/3", 0.9296]], "relaxed_in": "r²SCAN+rVV10", "starting_structure": "a calculated one from the Alexandria database"}, "values": {"plasma_frequency_eV": 0.44, "rms_fermi_velocity_1e5_m_per_s": 1.8, "resistivity_times_mean_free_path_1e-16_ohm_m2": 535, "lowest_plasma_frequency_eV": 0.01, "highest_plasma_frequency_eV": 0.54, "resistivity_times_mean_free_path_along_best_axis_1e-16_ohm_m2": 357, "resistivity_times_mean_free_path_along_worst_axis_1e-16_ohm_m2": null}, "ground_state": {"method": "r²SCAN+rVV10", "program": "dft", "energy_above_hull_meV_per_atom": 102, "magnetic_order": "none"}, "notes_on_the_results": {"notes": ["The plasma frequency is 0.54 eV in the ab plane and 0.01 along c, with a root mean square of 0.44. On their own k-mesh, these sums have 0.053 states per eV and atom at the Fermi level.", "The resistivity times λ is 357 × 10⁻¹⁶ Ω m² in the ab plane and over 100000 along c, with a harmonic mean of 535. A product of over 999 isn't given as a value, since it is only rough, and the k-mesh's noise can make it far too low.", "A plasma frequency under 0.2 eV may be mostly the k-mesh's noise.", "In this method it has few carriers, whose number rests on a slight overlap of the bands, so these figures are only rough.", "The remaining notes are on the crystal's structure and ground state.", "The ground state's bands, in r²SCAN+rVV10, touch or overlap only slightly, and that functional can close a real gap."]}, "run_times": {"this_property": ["r²SCAN+rVV10 single point with band energies, 22 runs (9 atoms, 288 k-points): from 9 s (bands at 48 k-points) to 81 s (bands at 1,893 k-points) on 16 vCPUs, summing to 14 min.", "BoltzTraP2, band interpolation and Boltzmann transport, 5 runs (9 atoms, 3 bands): from 3 s (48 irreducible k-points) to 37 s (2,241 irreducible k-points) on 4 vCPUs (AMD EPYC), summing to 53 s.", "BoltzTraP2, band interpolation and Boltzmann transport, 2 runs (9 atoms, 3 bands): 2.4 min (6,183 irreducible k-points) and 12 min (13,250 irreducible k-points) on 32 vCPUs (AMD EPYC).", "Together these used 11 vCPU-hours."]}}